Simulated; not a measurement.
{"material": "LaRu₂ on Si(001)", "family": "metallic compounds on silicon and germanium", "design": {"semiconductor": "Si", "face": "(001)", "contact": "LaRu2"}, "name": "LaRu₂ on Si(001)", "semiconductor": "Si", "semiconductor_face": "(001)", "contact": "LaRu2", "contact_structure": "relaxed from COD 1523459", "contact_space_group": "Fd-3m", "spin": "none, so any magnetic order is left out", "terminating_element": null, "segregated_element": null, "method": "Periodic cells of alternating semiconductor and contact, each with two interfaces and its own orientation of the contact, which takes the strain. The learned potential PET-MAD chose each cell's endings and arrangement. Our DFT code then relaxed all but the semiconductor's middle in r²SCAN (PAW, 480 eV). A barrier joins r²SCAN's Fermi level to the bulk's HSE06 band edges through the electrostatic potential in that middle, with spin–orbit coupling in the valence edge. It and the interface energy are means of the cell's two interfaces. The interface energy is against the bulk semiconductor and the strained contact, whose strain energy is the learned potential's, at the chemical potentials given, which are in the middle of any range that is left free, and against the pure element for any added atoms. That with no reservoir has each cell at the potentials that favour it least, of those that the two crystals allow. A relaxation has settled once its forces are under 0.12 eV/Å and the next step promises under 0.03 eV, or once they are under 0.35 eV/Å and two steps have gained under 0.03 eV.", "check_against_measurements": {"summary": "This method failed its comparison with measurements on such contacts. Against published barriers of 12 compound contacts on Si and Ge, half of them sputtered nitrides and most with one reading, it was 0.30 eV off (root mean square). The difference between two contacts was 0.36 eV off, which is worse than the 0.26 eV of predicting none, and had the right sign in only 7 of 18 pairs that differ by 0.2 eV or more. Three of the nitrides, including the worst miss, had an amorphous layer at the interface, which the calculation lacks, but it fails without them too. SiGe and interface energies are unchecked. So these values are this method's, and aren't known to be a real contact's.", "properties": {}}, "notes": ["every interface is clean and at 0 K; the search lets the outer 3 to 4 Å of each crystal mix, which for a reactive metal can take up most or all of the contact, as that may be only 11 Å thick", "the search is short and can miss the lowest arrangement, and the barriers have no image lowering or band bending", "the k-mesh is shifted to leave out the zone's centre, so states at a band's very edge aren't sampled; a negative barrier means that the Fermi level lies in the band, and its size is rough", "VASP supplied the band edges' small steps from the k-mesh to the true extrema, and the spin–orbit shift"], "caution": "Some of these results are doubtful; see the notes after them.", "electron_barrier_eV": 0.1, "hole_barrier_eV": 1.02, "hse06_band_gap_eV": 1.12, "interface_energy_J_per_m2": -0.97, "interface_energy_with_no_reservoir_J_per_m2": -0.89, "values_are": "means over the cells", "cells_without_a_result": 0, "barrier_standard_error_eV": 0.14, "barrier_standard_error_is": "from the 0.14 eV by which such a contact's cells usually scatter", "chemical_potentials_against_the_elements_eV": {"Si": 0.0, "La": -0.15, "Ru": -0.08}, "cells": [{"contact_face": "(100)", "contact_strains_percent": [0.2, 0.2], "area_angstrom2": 59.2, "formula": "La16Ru24Si70", "electron_barrier_eV": 0.1, "hole_barrier_eV": 1.02, "interface_energy_J_per_m2": -0.97, "rough_electron_barriers_at_the_semiconductors_upper_and_lower_faces_from_the_field_in_its_middle_eV": [0.24, -0.03], "k_mesh": [4, 4, 1], "largest_force_eV_per_angstrom": 0.119, "relaxation_settled": true, "thickest_mixed_layer_angstrom": 5.0, "contact_atoms": 40, "contact_atoms_over_3.6_angstrom_from_the_semiconductors": 16, "structure_from_the_learned_potential": {"lattice_angstrom": [[7.693, 0.0, 0.0], [0.0, 7.693, 0.0], [-3.0, -2.393, 36.649]], "species": ["Ru", "Ru", "Ru", "Ru", "La", "La", "Si", "Ru", "Ru", "Ru", "La", "Si", "La", "Si", "Si", "Si", "Si", "Si", "Si", "Si", "Si", "La", "Si", "Si", "Si", "Si", "Si", "Si", "Si", "Si", "Si", "Si", "Si", "Si", "Si", "Si", "Si", "Si", "Si", "Si", "Si", "Si", "Si", "Si", "Si", "Si", "Si", "Si", "Si", "Si", "Si", "Si", "Si", "Si", "Si", "Si", "Si", "Si", "Si", "Si", "Si", "Si", "Si", "Si", "Si", "Si", "Si", "Si", "Si", "Si", "Si", "Si", "Si", "Si", "La", "Si", "Si", "Ru", "Si", "Si", "Si", "La", "Si", "Ru", "Si", "La", "Ru", "Ru", "Ru", "Si", "La", "La", "Ru", "Ru", "Ru", "Ru", "La", "La", "Ru", "Ru", "Ru", "Ru", "La", "La", "Ru", "Ru", "Ru", "Ru", "La", "La"], "cartesian_positions_angstrom": [[2.723, 3.427, -14.894], [4.634, 1.482, -14.895], [6.595, 7.146, -14.925], [0.688, 5.361, -14.85], [7.58, 2.37, -13.962], [3.636, 6.264, -13.919], [2.884, 1.66, -13.196], [4.628, 3.37, -12.8], [1.203, 7.981, -11.951], [6.824, 5.56, -12.689], [5.593, 0.635, -11.84], [6.602, 3.627, -11.406], [1.889, 4.231, -11.656], [4.849, 5.405, -11.189], [3.099, 7.119, -10.883], [0.295, 1.894, -10.478], [7.585, 6.321, -10.564], [4.403, 3.129, -10.428], [5.854, 5.871, -9.006], [6.058, 2.045, -8.978], [1.845, 6.089, -9.239], [2.701, 1.511, -8.684], [1.981, 4.424, -7.412], [5.675, 7.76, -7.623], [5.918, 3.949, -7.579], [1.831, 6.822, -7.046], [3.958, 3.878, -6.185], [3.864, -0.027, -6.107], [0.058, 3.88, -6.126], [-0.143, -0.015, -6.126], [3.846, 5.77, -4.76], [3.846, 1.923, -4.76], [0.0, 5.77, -4.76], [0.0, 1.923, -4.76], [5.77, 1.923, -3.4], [5.77, 5.77, -3.4], [1.923, 1.923, -3.4], [1.923, 5.77, -3.4], [5.77, 3.846, -2.04], [5.77, 7.693, -2.04], [1.923, 3.846, -2.04], [1.923, 7.693, -2.04], [0.0, 0.0, -0.68], [0.0, 3.846, -0.68], [3.846, 0.0, -0.68], [3.846, 3.846, -0.68], [0.0, 1.923, 0.68], [0.0, 5.77, 0.68], [3.846, 1.923, 0.68], [3.846, 5.77, 0.68], [1.923, 5.77, 2.04], [1.923, 1.923, 2.04], [5.77, 5.77, 2.04], [5.77, 1.923, 2.04], [1.923, 7.693, 3.4], [1.923, 3.846, 3.4], [5.77, 7.693, 3.4], [5.77, 3.846, 3.4], [3.846, 3.846, 4.76], [3.846, 0.0, 4.76], [0.0, 3.846, 4.76], [0.0, 0.0, 4.76], [3.853, 5.794, 6.083], [3.866, 1.894, 6.065], [7.674, 5.744, 6.178], [7.652, 1.951, 6.176], [1.992, 1.975, 7.418], [1.972, 5.832, 7.466], [5.698, 5.672, 7.529], [5.656, 1.863, 7.571], [2.614, 3.932, 8.693], [5.851, 7.545, 8.94], [2.103, 0.086, 8.836], [4.978, 3.824, 8.942], [0.009, 2.604, 9.632], [0.234, 7.276, 10.178], [3.967, 0.156, 10.357], [3.283, 3.84, 10.918], [2.883, 6.093, 11.599], [4.931, 2.129, 11.528], [6.812, 0.604, 11.97], [5.811, 5.329, 11.742], [1.229, 4.272, 12.05], [0.735, 6.52, 12.417], [7.029, 2.763, 12.796], [2.238, 1.551, 12.784], [2.979, 5.076, 13.765], [4.864, 3.229, 13.749], [7.471, 0.862, 14.227], [1.468, 6.86, 14.675], [4.658, 7.647, 14.61], [0.47, 4.025, 15.129], [5.259, 4.952, 15.842], [1.739, 1.148, 16.08], [3.441, 2.859, 15.816], [7.125, 6.658, 16.12], [6.281, 2.043, 16.835], [2.68, 5.768, 17.106], [1.511, 2.944, 17.992], [5.379, 6.896, 17.929], [7.329, 4.805, 17.96], [3.62, 0.998, 17.848], [0.668, 7.744, 18.838], [4.506, 3.82, 18.825], [7.413, 2.858, 19.854], [3.586, 6.779, 19.962], [1.72, 4.768, 19.965], [5.46, 1.087, 19.918], [2.611, 1.906, 20.867], [6.476, 5.756, 20.701]]}, "structure_relaxed_in_r2scan": {"lattice_angstrom": [[7.693, 0.0, 0.0], [0.0, 7.693, 0.0], [-2.879, -2.378, 36.878]], "species": ["Ru", "Ru", "Ru", "Ru", "La", "La", "Si", "Ru", "Ru", "Ru", "La", "Si", "La", "Si", "Si", "Si", "Si", "Si", "Si", "Si", "Si", "La", "Si", "Si", "Si", "Si", "Si", "Si", "Si", "Si", "Si", "Si", "Si", "Si", "Si", "Si", "Si", "Si", "Si", "Si", "Si", "Si", "Si", "Si", "Si", "Si", "Si", "Si", "Si", "Si", "Si", "Si", "Si", "Si", "Si", "Si", "Si", "Si", "Si", "Si", "Si", "Si", "Si", "Si", "Si", "Si", "Si", "Si", "Si", "Si", "Si", "Si", "Si", "Si", "La", "Si", "Si", "Ru", "Si", "Si", "Si", "La", "Si", "Ru", "Si", "La", "Ru", "Ru", "Ru", "Si", "La", "La", "Ru", "Ru", "Ru", "Ru", "La", "La", "Ru", "Ru", "Ru", "Ru", "La", "La", "Ru", "Ru", "Ru", "Ru", "La", "La"], "cartesian_positions_angstrom": [[2.717, 3.362, -14.97], [4.6, 1.47, -14.961], [6.587, 7.058, -14.919], [0.688, 5.329, -14.867], [7.522, 2.402, -14.125], [3.616, 6.204, -14.004], [2.803, 1.601, -13.269], [4.598, 3.288, -12.9], [1.234, 7.944, -11.934], [6.778, 5.512, -12.686], [5.624, 0.565, -12.023], [6.562, 3.564, -11.468], [1.852, 4.206, -11.822], [4.851, 5.363, -11.209], [3.123, 7.093, -10.908], [0.294, 1.896, -10.511], [7.628, 6.296, -10.604], [4.387, 3.088, -10.541], [5.851, 5.899, -9.036], [6.043, 2.049, -9.043], [1.89, 5.932, -9.303], [2.729, 1.54, -8.75], [1.97, 4.408, -7.348], [5.693, 7.774, -7.64], [5.909, 3.952, -7.624], [1.821, 6.819, -7.132], [3.974, 3.878, -6.174], [3.856, -0.031, -6.132], [0.017, 3.875, -6.122], [-0.141, -0.016, -6.135], [3.846, 5.77, -4.76], [3.846, 1.923, -4.76], [0.0, 5.77, -4.76], [0.0, 1.923, -4.76], [5.77, 1.923, -3.4], [5.77, 5.77, -3.4], [1.923, 1.923, -3.4], [1.923, 5.77, -3.4], [5.77, 3.846, -2.04], [5.77, 7.693, -2.04], [1.923, 3.846, -2.04], [1.923, 7.693, -2.04], [0.0, 0.0, -0.68], [0.0, 3.846, -0.68], [3.846, 0.0, -0.68], [3.846, 3.846, -0.68], [0.0, 1.923, 0.68], [0.0, 5.77, 0.68], [3.846, 1.923, 0.68], [3.846, 5.77, 0.68], [1.923, 5.77, 2.04], [1.923, 1.923, 2.04], [5.77, 5.77, 2.04], [5.77, 1.923, 2.04], [1.923, 7.693, 3.4], [1.923, 3.846, 3.4], [5.77, 7.693, 3.4], [5.77, 3.846, 3.4], [3.846, 3.846, 4.76], [3.846, 0.0, 4.76], [0.0, 3.846, 4.76], [0.0, 0.0, 4.76], [3.85, 5.796, 6.066], [3.87, 1.893, 6.092], [7.672, 5.751, 6.179], [7.655, 1.946, 6.167], [1.978, 1.94, 7.443], [1.984, 5.804, 7.463], [5.683, 5.723, 7.517], [5.684, 1.891, 7.581], [2.655, 3.9, 8.689], [5.818, 7.569, 8.995], [2.072, 0.026, 8.854], [5.042, 3.865, 8.904], [0.03, 2.588, 9.786], [0.208, 7.252, 10.228], [3.898, 0.185, 10.412], [3.318, 3.722, 10.91], [2.895, 6.0, 11.674], [5.015, 2.135, 11.692], [6.834, 0.585, 12.071], [5.794, 5.261, 11.824], [1.329, 4.204, 12.236], [0.744, 6.461, 12.467], [7.179, 2.785, 12.861], [2.351, 1.542, 13.098], [3.002, 5.058, 13.871], [5.024, 3.13, 13.887], [7.467, 0.844, 14.299], [1.485, 6.815, 14.762], [4.801, 7.435, 14.888], [0.337, 4.048, 15.338], [5.208, 4.778, 16.221], [1.794, 1.078, 16.227], [3.449, 2.895, 15.846], [7.34, 6.807, 16.412], [6.261, 1.964, 17.053], [2.591, 5.656, 17.273], [1.53, 2.855, 18.117], [5.414, 6.739, 18.039], [7.319, 4.756, 18.226], [3.634, 0.819, 17.995], [0.683, 7.709, 19.031], [4.468, 3.757, 19.026], [7.347, 2.774, 20.017], [3.516, 6.698, 20.113], [1.667, 4.752, 20.12], [5.48, 1.032, 20.003], [2.646, 1.96, 20.975], [6.441, 5.71, 20.915]]}}], "notes_on_the_results": {"notes": ["at electron barriers under 0.11 eV the Fermi level is inside r²SCAN's own conduction band, whose electrons may hold the barrier up", "in its cell the two crystals have mixed, so the interface isn't abrupt: the barrier there is that of the mixed layer found, and not of the contact's own crystal and face, and the interface energy includes the heat of that reaction, as far as this thin cell and short search let it go", "the search could add or remove atoms at the chemical potentials given, as if from a reservoir, and the interface energy includes what that gained; had the two crystals been their only source, with pure elements left over, the same cells would give −0.89 J/m², or less if those elements reacted in turn", "the learned potential has this contact's own cell up to 5% from r²SCAN's, so its choice of cells, and the strain energy that the interface energy rests on, are less sure"]}, "run_times": ["structure search with the learned potential PET-MAD, 2 runs (110 to 133 atoms): 507 to 565 s each on 16 vCPUs (AMD EPYC, Intel Xeon).", "r²SCAN relaxation in our DFT code (110 atoms): 180 s on 16 vCPUs (AMD EPYC).", "r²SCAN single point in our DFT code (110 atoms): 291 s on 16 vCPUs (AMD EPYC)."]}